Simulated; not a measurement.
{"material": "amorphous SiO₂/largely crystalline HfO₂ with an oxide layer of 75% Al and 25% Ho", "family": "dipole layers between amorphous silica and largely crystalline hafnia", "design": {"dopant": "Al", "codopant": "Ho", "share": 25}, "added_cations_1e14_per_cm2": {"Al": 5.44, "Ho": 1.81}, "method": "Learned potentials made this structure. NEP89 quenched the two films, and PET-MAD relaxed them, and then, with every mass set to 25 u, melted the middle of the stack at 5000 K, held it at 3200 K for 4.5 ps, cooled it to 1400 K in 9 ps and then to 100 K, and relaxed it. r²SCAN in our DFT code at 500 eV (PAW, Γ point, dipole correction) then relaxed it for up to 12 steps, towards 0.12 eV/Å. Atoms tagged 0 stayed where the potentials put them, and those tagged 2 moved as one body. The undoped stacks' and crystalline oxides' values were calculated beforehand in our DFT code, with the same PAW files. A threshold shift is the vacuum step of a blank, which is the same stack with a layer of HfO₂, less this stack's. The learned potential is poor for open 4f shells, so it melted Y in place of Ho, and only the DFT relaxation tells the two apart. There Ho is trivalent, with its 4f electrons held in the core, so their levels are left out of the gap.", "check_against_measurements": "This method missed its check: for six elements, differences between mean shifts were 0.32 V off, where 0.25 was allowed and predicting no change gives 0.44. That supports a large change's direction, and not its size. The other quantities are unchecked. Measured with Al alone, in other stacks: +40 mV for each 10¹⁴/cm² (Suarez-Segovia et al., IEEE Electron Device Letters), and +0.12 V for 0.56 nm of its oxide (Zheng et al., IEEE Transactions on Electron Devices, 2022). No measured shift was compared for Ho.", "limits": "There is no silicon channel, gate metal or fixed charge, and the layer was put at the interface by hand. The potentials have no explicit long-range electrostatics. PET-MAD's energies favour large dipoles more than r²SCAN's do, so it probably exaggerates differences between layers. The slab's free faces can set its gap. The melt's height is fixed by an assumed volume for each oxide, which the added thickness mostly repeats.", "note": "This is one small glass. Its step scatters from glass to glass by 0.6 to 1.2 V, depending on the layer, so only the mean of many is a prediction. A state's shares are as our DFT code divides it among the atoms, and another division would give other shares.", "caution": "Some of these results are doubtful; see the notes after them.", "zero_of_the_shifts": "The blank only adds HfO₂ to HfO₂, which should shift nothing, yet its vacuum step lies 0.26 ± 0.05 V from that of the stack with no layer, for an unknown cause. So the zero of these shifts is unsure by about that much, and those from the blank were mostly more negative than the measured ones.", "threshold_shift_of_all_cells_V": {"mean": 0.084, "standard_error": 0.072, "cells": 127, "mean_from_the_stack_with_no_layer": 0.348}, "r2SCAN": {"vacuum_step_hafnia_less_silica_eV": -1.54, "slab_gap_eV": 3.962, "highest_filled_state_shares": {"Si": 0.0, "O": 0.95, "Hf": 0.02, "Ho": 0.0, "Al": 0.03}, "lowest_empty_state_shares": {"Si": 0.0, "O": 0.39, "Hf": 0.6, "Ho": 0.0, "Al": 0.01}, "threshold_shift_V": -0.076, "largest_force_left_eV_per_angstrom": 0.296, "dopants": {"Al": {"effective_coordination_number": 4.08, "oxygen_bond_angstrom": 1.777, "share_of_its_oxygens_on_Si": 0.28, "share_of_its_oxygens_on_Hf": 0.67}, "Ho": {"effective_coordination_number": 5.41, "oxygen_bond_angstrom": 2.265, "share_of_its_oxygens_on_Si": 0.0, "share_of_its_oxygens_on_Hf": 1.0}}, "Si_O_Si_bridges": 45, "oxygens_on_one_Si": 6, "O_O_bonds": 0}, "structure_from_the_learned_potentials": {"cell_angstrom": [10.5, 10.5, 28.0], "elements": "Si O Si O O O O O O Si O O O O Si Si O Si O Si O O O O Si O Si Si O O Si O O Si Si Si O O O Si O Si O O O Si Si Si Si O O O O O O O O O O O Si Si O O Si O O Si O O O O Hf O O O O O O O O O O O Hf Hf Hf O Hf O O O O O Hf Hf O O Hf O Hf O O O Hf O O O O Hf Hf O O Hf O O O O Hf Hf O O Hf Hf O O Hf O O Hf O O O Hf Hf O O O Hf O Hf O Hf O O O Ho O O Al O O O Ho Al O O Al O Al O Al O Al", "tags": "11101010110010101110000110000110000010011010110111100110111000100001110011112122211211121222111221212222121122212221211121121112211112211221222211111111111111111111", "positions_angstrom": [[6.313, 9.78, 10.716], [10.358, 0.879, 10.141], [2.599, 8.761, 11.476], [9.895, 1.526, 5.976], [8.195, 4.34, 11.965], [2.95, 8.216, 5.254], [3.602, 1.979, 12.253], [3.954, 6.67, 8.679], [8.688, 1.759, 11.967], [10.039, 0.879, 11.764], [7.539, 0.433, 5.208], [5.524, 9.154, 5.179], [1.366, 7.669, 11.509], [8.316, 4.594, 7.62], [6.351, 9.717, 13.882], [4.426, 3.384, 8.502], [5.233, 0.506, 10.706], [7.259, 4.343, 8.81], [1.982, 2.19, 10.286], [0.412, 2.685, 6.519], [1.203, 8.597, 7.166], [1.874, 0.763, 8.144], [1.94, 2.366, 6.103], [7.475, 5.631, 9.772], [8.333, 5.746, 11.146], [10.326, 4.081, 5.954], [7.068, 9.426, 5.65], [8.041, 10.284, 8.249], [0.317, 2.795, 8.148], [5.63, 8.548, 9.871], [2.176, 1.44, 11.728], [9.375, 7.399, 7.2], [2.1, 6.208, 6.749], [9.219, 7.242, 5.582], [4.06, 9.236, 5.909], [2.875, 1.327, 6.954], [0.764, 1.759, 12.534], [3.12, 4.274, 8.174], [8.546, 5.795, 5.257], [7.683, 2.919, 11.424], [6.807, 9.625, 12.278], [1.636, 7.568, 5.976], [7.737, 6.933, 11.996], [5.764, 4.244, 8.149], [7.574, 3.052, 9.794], [4.915, 1.993, 11.276], [8.265, 1.59, 6.085], [4.296, 8.24, 8.96], [0.576, 6.892, 10.329], [4.59, 2.99, 10.053], [7.62, 10.171, 9.804], [0.289, 7.352, 5.049], [3.415, 0.221, 5.91], [9.939, 5.933, 10.935], [3.111, 8.765, 9.931], [9.588, 9.929, 7.913], [4.456, 3.255, 15.069], [6.217, 2.57, 12.044], [5.804, 5.223, 16.782], [7.849, 1.303, 7.664], [10.303, 8.498, 7.963], [2.657, 5.803, 8.223], [1.51, 6.006, 9.35], [7.112, 9.356, 7.282], [8.732, 4.411, 6.076], [4.313, 8.902, 7.46], [8.168, 8.371, 5.048], [0.943, 1.651, 9.157], [9.938, 10.02, 12.609], [10.386, 8.084, 9.495], [4.19, 2.051, 7.6], [7.878, 3.098, 5.583], [0.01, 6.231, 14.962], [2.136, 3.347, 16.945], [0.635, 5.996, 19.276], [3.92, 8.538, 18.25], [0.696, 4.4, 22.951], [8.995, 8.884, 17.529], [4.198, 4.401, 22.951], [0.697, 9.65, 22.952], [9.449, 1.991, 20.942], [4.154, 0.575, 19.379], [7.341, 10.135, 15.225], [7.697, 9.649, 22.951], [0.709, 4.592, 17.643], [7.728, 4.282, 15.855], [5.899, 4.473, 18.653], [4.199, 9.649, 22.951], [2.495, 7.218, 18.808], [5.948, 9.966, 21.132], [5.946, 1.993, 20.942], [9.449, 9.966, 21.131], [4.497, 6.128, 19.257], [9.402, 3.701, 16.99], [5.696, 1.807, 15.358], [2.447, 8.499, 22.522], [4.194, 7.209, 22.889], [0.006, 10.304, 15.336], [9.448, 3.25, 22.524], [4.9, 0.72, 16.86], [4.198, 5.834, 21.421], [7.7, 4.4, 22.952], [7.7, 7.208, 22.892], [4.199, 1.959, 22.898], [5.842, 7.885, 18.847], [2.447, 4.718, 21.133], [0.874, 8.408, 18.47], [0.52, 3.308, 19.081], [9.449, 4.714, 21.129], [5.948, 3.249, 22.525], [9.449, 8.498, 22.523], [2.178, 0.234, 17.257], [0.698, 7.208, 22.896], [4.199, 0.587, 21.426], [2.442, 7.245, 20.938], [7.704, 3.884, 19.209], [0.699, 1.959, 22.897], [9.325, 4.712, 14.645], [3.297, 4.677, 15.819], [9.544, 7.291, 18.682], [2.45, 1.997, 20.943], [4.04, 6.446, 14.993], [0.274, 10.181, 17.52], [2.448, 3.251, 22.526], [6.402, 7.778, 16.832], [6.475, 9.716, 18.306], [9.141, 2.441, 18.858], [5.949, 4.717, 21.133], [5.949, 7.242, 20.94], [5.859, 1.324, 18.667], [7.595, 6.693, 19.076], [0.512, 0.691, 19.263], [5.303, 0.42, 13.965], [7.699, 0.584, 21.424], [0.697, 5.836, 21.422], [1.264, 7.893, 14.385], [7.582, 2.589, 14.823], [7.698, 1.958, 22.894], [0.699, 0.586, 21.425], [9.443, 1.209, 17.196], [7.7, 5.833, 21.422], [9.451, 7.242, 20.94], [5.948, 8.499, 22.521], [2.449, 9.97, 21.134], [10.035, 6.304, 16.918], [7.041, 5.868, 14.726], [2.465, 1.958, 18.706], [9.204, 7.756, 14.261], [2.444, 5.876, 17.382], [7.637, 7.151, 13.668], [2.148, 10.32, 11.682], [6.608, 2.71, 17.176], [3.536, 8.325, 12.694], [9.64, 1.822, 15.17], [10.422, 9.099, 14.044], [4.565, 3.094, 18.794], [1.577, 5.024, 14.931], [3.108, 7.934, 14.362], [7.748, 1.041, 19.374], [7.399, 9.278, 16.813], [3.674, 9.03, 15.526], [5.717, 6.74, 15.565], [6.2, 8.11, 14.19], [3.693, 9.89, 16.976]]}, "structure_after_r2SCAN": {"cell_angstrom": [10.5, 10.5, 28.0], "elements": "Si O Si O O O O O O Si O O O O Si Si O Si O Si O O O O Si O Si Si O O Si O O Si Si Si O O O Si O Si O O O Si Si Si Si O O O O O O O O O O O Si Si O O Si O O Si O O O O Hf O O O O O O O O O O O Hf Hf Hf O Hf O O O O O Hf Hf O O Hf O Hf O O O Hf O O O O Hf Hf O O Hf O O O O Hf Hf O O Hf Hf O O Hf O O Hf O O O Hf Hf O O O Hf O Hf O Hf O O O Ho O O Al O O O Ho Al O O Al O Al O Al O Al", "tags": "11101010110010101110000110000110000010011010110111100110111000100001110011112122211211121222111221212222121122212221211121121112211112211221222211111111111111111111", "positions_angstrom": [[6.262, 9.825, 10.635], [10.296, 0.946, 10.056], [2.555, 8.84, 11.354], [9.895, 1.526, 5.976], [8.089, 4.4, 11.942], [2.95, 8.216, 5.254], [3.528, 1.998, 12.225], [3.954, 6.67, 8.679], [8.648, 1.837, 11.934], [9.961, 0.931, 11.652], [7.539, 0.433, 5.208], [5.524, 9.154, 5.179], [1.409, 7.66, 11.446], [8.316, 4.594, 7.62], [6.301, 9.889, 13.697], [4.426, 3.384, 8.502], [5.176, 0.545, 10.624], [7.25, 4.372, 8.804], [1.937, 2.253, 10.259], [0.412, 2.685, 6.519], [1.203, 8.597, 7.166], [1.874, 0.763, 8.144], [1.94, 2.366, 6.103], [7.475, 5.674, 9.742], [8.3, 5.796, 11.135], [10.326, 4.081, 5.954], [7.068, 9.426, 5.65], [8.041, 10.284, 8.249], [0.317, 2.795, 8.148], [5.588, 8.564, 9.849], [2.104, 1.485, 11.685], [9.375, 7.399, 7.2], [2.1, 6.208, 6.749], [9.219, 7.242, 5.582], [4.06, 9.236, 5.909], [2.875, 1.327, 6.954], [0.679, 1.815, 12.481], [3.12, 4.274, 8.174], [8.546, 5.795, 5.257], [7.611, 2.974, 11.417], [6.819, 9.712, 12.151], [1.636, 7.568, 5.976], [7.701, 6.99, 11.97], [5.764, 4.244, 8.149], [7.518, 3.078, 9.792], [4.852, 2.0, 11.264], [8.265, 1.59, 6.085], [4.268, 8.246, 8.937], [0.567, 6.88, 10.311], [4.561, 3.027, 10.062], [7.596, 10.199, 9.78], [0.289, 7.352, 5.049], [3.415, 0.221, 5.91], [9.921, 5.95, 10.958], [3.047, 8.833, 9.812], [9.588, 9.929, 7.913], [4.522, 3.603, 14.659], [6.154, 2.58, 12.063], [5.373, 5.644, 16.601], [7.849, 1.303, 7.664], [10.303, 8.498, 7.963], [2.657, 5.803, 8.223], [1.487, 5.984, 9.33], [7.112, 9.356, 7.282], [8.732, 4.411, 6.076], [4.313, 8.902, 7.46], [8.168, 8.371, 5.048], [0.938, 1.667, 9.129], [9.867, 10.03, 12.372], [10.374, 8.077, 9.49], [4.19, 2.051, 7.6], [7.878, 3.098, 5.583], [-0.008, 6.458, 14.685], [2.366, 3.763, 16.78], [0.685, 6.55, 18.976], [3.923, 9.152, 18.021], [0.706, 5.101, 22.635], [8.998, 9.244, 17.181], [4.207, 5.101, 22.635], [0.707, 10.35, 22.635], [9.459, 2.692, 20.626], [4.196, 1.186, 19.061], [7.318, 10.404, 14.924], [7.707, 10.349, 22.634], [0.906, 5.082, 17.316], [7.873, 4.505, 15.844], [5.872, 5.143, 18.453], [4.208, 10.35, 22.635], [2.5, 7.773, 18.488], [5.958, 10.667, 20.815], [5.956, 2.694, 20.626], [9.458, 10.666, 20.814], [4.491, 6.77, 19.011], [9.769, 3.869, 16.512], [5.775, 2.141, 14.872], [2.456, 9.199, 22.206], [4.204, 7.909, 22.573], [0.067, 10.653, 15.025], [9.458, 3.95, 22.208], [4.895, 1.125, 16.452], [4.208, 6.534, 21.105], [7.71, 5.1, 22.636], [7.71, 7.908, 22.576], [4.209, 2.66, 22.582], [5.806, 8.53, 18.602], [2.457, 5.419, 20.817], [0.837, 8.885, 18.11], [0.609, 3.855, 18.784], [9.458, 5.414, 20.813], [5.958, 3.949, 22.209], [9.458, 9.199, 22.206], [2.166, 0.711, 16.958], [0.708, 7.908, 22.579], [4.209, 1.288, 21.11], [2.452, 7.945, 20.622], [7.816, 4.553, 18.089], [0.708, 2.659, 22.581], [9.359, 4.938, 14.328], [3.531, 4.992, 15.652], [9.53, 7.692, 18.342], [2.459, 2.697, 20.627], [4.033, 6.747, 14.691], [0.264, 10.595, 17.114], [2.458, 3.951, 22.21], [6.345, 8.178, 16.656], [6.576, 10.263, 17.983], [9.356, 2.814, 18.406], [5.959, 5.417, 20.817], [5.958, 7.943, 20.623], [5.882, 1.855, 18.203], [7.566, 7.176, 18.9], [0.423, 1.295, 18.872], [5.224, 0.555, 13.715], [7.709, 1.284, 21.108], [0.707, 6.536, 21.106], [1.234, 8.148, 14.155], [7.741, 2.909, 14.548], [7.708, 2.658, 22.577], [0.709, 1.287, 21.109], [9.359, 1.515, 16.799], [7.71, 6.534, 21.106], [9.461, 7.942, 20.624], [5.958, 9.2, 22.205], [2.459, 10.671, 20.818], [9.959, 6.578, 16.652], [7.11, 6.142, 14.837], [2.461, 2.392, 18.411], [9.157, 8.037, 14.164], [2.573, 6.353, 17.181], [7.639, 7.328, 13.622], [2.028, 10.376, 11.561], [6.57, 2.97, 16.618], [3.581, 8.516, 12.521], [9.791, 2.337, 14.778], [10.384, 9.33, 13.882], [4.696, 3.654, 18.45], [1.576, 5.374, 15.001], [3.062, 8.178, 14.165], [7.735, 1.746, 19.054], [7.412, 9.655, 16.516], [3.56, 9.285, 15.344], [5.657, 7.078, 15.415], [6.167, 8.29, 14.056], [3.664, 10.362, 16.628]]}, "notes_on_the_results": {"known_limit": "Where our DFT code holds a lanthanide's 4f shell in the core, it uses pslibrary's PAW files with an added f projector. That projector was set by agreement with VASP, so a repeat in VASP isn't wholly independent. "}, "run_times": ["melt and quench of 2 cells with the learned potential PET-MAD, 64 runs (164 atoms): 3,241 to 6,886 s each on 4 vCPUs (AMD EPYC, Intel Xeon).", "r²SCAN relaxation in our DFT code, 128 runs (164 atoms): 120 to 968 s each on 16 vCPUs (AMD EPYC, Intel Xeon).", "HSE06 single point in our DFT code, 4 runs (164 atoms): 566 to 756 s each on 16 vCPUs (AMD EPYC, Intel Xeon)."]}